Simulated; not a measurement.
{"material": "amorphous Zr₂Al₂O₇", "defect": "interstitial C", "method": "These results are calculated by density functional theory, in the hybrid HSE06 unless a key names another functional. The film is modelled by 6 periodic cells, with no surface, which were chosen from 8 for a low energy and a wide gap. First the learned potential PET-MAD-S 1.6 quenched them from the melt at about 60 K/ps, with springs to keep hot anions from pairing. r²SCAN then aged each by keeping whichever of over 100 local disturbances lowered it, and r²SCAN+rVV10 relaxed it to zero stress. Plain r²SCAN then relaxed its atoms once more. Each site is a random hollow of a cell. The film only relaxes about the defect, and isn't melted or annealed with it, so an impurity that was there during growth may be bonded otherwise. The search can move the defect by a bond or more, and to another place at each charge. Our plane-wave PAW DFT code relaxed each charge at fixed volume and spin, first in r²SCAN (500 eV) from distorted starts and from the neighbouring charges' structures, and then in HSE06 (450 eV) from the best of those, at Γ. Spin–orbit coupling and zero-point motion are left out. Charged cells have Kumagai and Oba's correction, and vertical levels that of Gake et al., both in our own code, with the film's dielectric constants from perturbation theory in r²SCAN, at Γ in one to three of its cells.", "known_error": "In our tests, mostly on vacancies, H and main-group guests in oxides and nitrides, a site's thermodynamic level in HSE06 moved by 0.05 eV in VASP at the same structures (root mean square), by 0.2 in a cell four times as large, and by 0.2 with 60% more starts, which moved a mean of six sites by 0.1. Most hardly moved, and a few by 1 eV or more. Those starts moved HSE06's vertical levels by 0.4 eV, and formation energies in both HSE06 and r²SCAN by 0.2, apart from two sites in Si₃N₄. Where we compared them, HSE06's gaps of such cells lay from about 1.5 eV under measured ones (SiO₂ and AlN) to about 1 over (Nb₂O₅), so whether a level near an edge is in a real film's gap isn't settled.", "check_against_measurements": "In HSE06, eleven vertical levels in amorphous oxides were 0.9 eV from measured absorption, photoemission and detrapping energies (root mean square), which misses our bar of 0.6, though an absorption also has the attraction that these leave out. The error in a change was 1.2 eV, against 2.1 for predicting none. HSE06's thermodynamic levels in two silicate glasses failed against redox potentials in melts: under 80% of pairs were in order, and changes were worse than predicting none. A melt compensates each charge and these cells don't, and the errors follow the defect's charge, by about 1 eV for each unit.", "definitions": "A level is the Fermi level at which two relaxed charges are equal in energy, whatever barrier lies between them. A vertical level keeps the atoms of its first charge, and has no attraction between electron and hole. Each method's edges are its own highest filled and lowest empty levels of the same cell with nothing added. They can be tail states, and they and the film's own traps can lie on the miscoordinated atoms that a fast quench leaves. U is the level at which a charge gains an electron less that at which it loses one. It is given only at sites where every carrier is on or beside the defect, and the spin on the C changes in both steps with no bond between anions made or broken, so its mean needn't be the difference of the mean levels. A carrier counts as spread if under about half of it lies in a sphere of 15 atoms' volume. So small a cell can't hold a shallow, hydrogen-like state. A state with no unpaired electron is spin-restricted. Each method has its own state of each charge, which is the lowest that it found, except that one with a spread carrier has to be 0.7 eV lower to count, and one with a carrier trapped elsewhere 0.5 eV. Charges that weren't tried can be lower, as the film itself can trap further carriers. A bond is any contact within 0.45 Å of the covalent radii's sum that no third atom bridges at over 80°. Formation energies have the Fermi level at the method's own valence edge, and exchange atoms with graphite. They leave out what the glass itself gained, where undoing the defect shows a gain. If the C held all the change, its formal valence would be the charge. An atom's spin or share is that in its Voronoi cell.", "charges_tried": ["+4", "+3", "+2", "+1", "0", "−1", "−2", "−3", "−4"], "site": "4 of 6", "place_angstrom": [0.09, 3.38, 9.78], "the_host_cells_atoms_by_number_of_bonds_in_r2scan": {"Al": {"4": 10, "5": 8, "6": 2}, "O": {"2": 2, "3": 54, "4": 13, "5": 1}, "Zr": {"5": 1, "6": 8, "7": 10, "8": 1}}, "structure_before_relaxing_made_from_the_r2scan_host": {"lattice_angstrom": [[10.825, 0.363, -0.146], [0.36, 10.8, 0.11], [-0.147, 0.114, 10.931]], "positions_angstrom": {"Al1": [8.62, 1.6, 8.9], "Al2": [7.58, 10.21, 0.3], "Al3": [9.9, 3.07, 6.56], "Al4": [7.28, 7.01, 9.49], "Al5": [2.55, 7.29, 1.94], "Al6": [4.23, 2.61, 1.33], "Al7": [7.4, 5.77, 1.21], "Al8": [0.47, 0.32, 7.69], "Al9": [0.63, 0.97, 4.49], "Al10": [3.41, 1.1, 4.15], "Al11": [5.43, 6.5, 3.53], "Al12": [4.3, 4.5, 7.26], "Al13": [2.96, 9.18, 3.81], "Al14": [6.0, 3.12, 3.83], "Al15": [-0.04, 1.85, 0.77], "Al16": [7.26, 8.46, 2.86], "Al17": [5.66, 9.37, 5.38], "Al18": [8.4, 4.58, 8.65], "Al19": [2.14, 2.72, 6.81], "Al20": [8.94, 8.15, 7.1], "O21": [10.21, 2.54, 4.97], "O22": [6.53, 9.32, 1.5], "O23": [3.67, 8.76, 9.24], "O24": [0.43, 10.71, 1.55], "O25": [4.21, 10.71, 0.08], "O26": [4.81, 0.51, 8.17], "O27": [4.79, 2.16, 4.75], "O28": [2.15, 1.82, 5.27], "O29": [8.53, 4.0, 7.0], "O30": [3.69, 6.69, 3.3], "O31": [4.61, 6.11, 6.29], "O32": [0.76, 6.1, 5.64], "O33": [2.18, 10.78, 3.63], "O34": [6.29, 4.76, 0.22], "O35": [-0.23, 4.74, 3.29], "O36": [3.4, 4.2, 1.33], "O37": [8.05, 9.9, 3.7], "O38": [4.32, 10.17, 4.61], "O39": [8.63, 4.89, 4.64], "O40": [10.26, 11.22, 3.91], "O41": [4.17, 5.38, 8.77], "O42": [3.5, 7.03, 0.4], "O43": [6.34, 9.62, 10.0], "O44": [1.32, 6.0, 1.52], "O45": [7.97, 8.26, 8.53], "O46": [9.11, 2.29, 1.45], "O47": [7.23, 1.41, 7.67], "O48": [8.36, 7.0, 5.92], "O49": [5.66, 8.69, 7.03], "O50": [9.15, 9.68, 1.04], "O51": [2.59, 8.17, 5.22], "O52": [3.8, 2.76, 7.63], "O53": [1.46, 5.86, 9.66], "O54": [1.82, 1.6, 0.18], "O55": [6.36, 6.85, 2.08], "O56": [3.65, 8.99, 2.11], "O57": [10.57, 7.65, 7.48], "O58": [10.7, 8.15, 10.39], "O59": [1.82, 1.35, 8.07], "O60": [0.53, 3.49, 7.22], "O61": [8.59, 10.71, 9.57], "O62": [8.31, 6.47, 10.85], "O63": [1.35, 8.34, 2.83], "O64": [5.57, 7.18, 9.95], "O65": [4.28, 2.88, 10.47], "O66": [8.04, 4.44, 2.07], "O67": [5.87, 3.84, 6.74], "O68": [10.41, 8.63, 4.76], "O69": [6.79, 1.08, 0.3], "O70": [8.05, 3.19, 9.64], "O71": [8.78, 9.86, 6.69], "O72": [3.44, 1.49, 2.39], "O73": [2.33, 7.25, 7.62], "O74": [7.53, 2.31, 4.31], "O75": [1.0, 10.54, 6.13], "O76": [5.95, 4.93, 4.22], "O77": [0.12, 3.72, 0.63], "O78": [2.59, 4.58, 6.71], "O79": [10.08, 1.5, 10.01], "O80": [9.78, 1.59, 7.48], "O81": [2.48, 4.45, 4.0], "O82": [8.9, 7.62, 2.83], "O83": [6.11, 8.03, 4.27], "O84": [0.55, 2.24, 2.78], "O85": [1.88, 9.37, 0.04], "O86": [9.94, 5.39, 8.88], "O87": [7.17, 5.76, 8.25], "O88": [0.75, 9.53, 8.53], "O89": [5.77, 2.88, 2.13], "O90": [6.55, 10.82, 5.9], "Zr91": [4.49, 7.41, 8.03], "Zr92": [0.79, 5.48, 7.75], "Zr93": [1.76, 7.99, 9.61], "Zr94": [8.18, 0.37, 4.97], "Zr95": [7.35, 2.85, 0.66], "Zr96": [2.52, 10.81, 1.46], "Zr97": [4.41, 5.19, -0.19], "Zr98": [9.41, 3.4, 3.21], "Zr99": [10.46, 10.26, 10.58], "Zr100": [5.48, 1.82, 6.74], "Zr101": [9.79, 6.57, 4.32], "Zr102": [1.53, 4.06, 2.33], "Zr103": [7.21, 5.27, 6.0], "Zr104": [2.76, 5.99, 5.14], "Zr105": [10.26, 9.55, 2.82], "Zr106": [10.56, 6.12, 10.76], "Zr107": [4.77, 8.91, 11.19], "Zr108": [3.39, 1.39, 9.45], "Zr109": [0.95, 8.51, 6.37], "Zr110": [7.04, 10.16, 8.16], "C111": [0.09, 3.38, 9.78]}}, "gap_in_hse06_ev": 5.17, "gap_in_r2scan_ev": 4.0, "levels": [{"charges": "+4/+3", "above_valence_edge_in_hse06_ev": 3.96, "below_conduction_edge_in_hse06_ev": 1.22, "above_valence_edge_in_r2scan_ev": 2.78}, {"charges": "+3/+2", "above_valence_edge_in_hse06_ev": 2.11, "below_conduction_edge_in_hse06_ev": 3.06, "above_valence_edge_in_r2scan_ev": 1.46}, {"charges": "+2/+1", "above_valence_edge_in_hse06_ev": 3.62, "below_conduction_edge_in_hse06_ev": 1.55, "above_valence_edge_in_r2scan_ev": 2.79}, {"charges": "+1/0", "above_valence_edge_in_hse06_ev": 3.04, "below_conduction_edge_in_hse06_ev": 2.14, "above_valence_edge_in_r2scan_ev": 2.29}, {"charges": "0/−1", "above_valence_edge_in_hse06_ev": 3.75, "below_conduction_edge_in_hse06_ev": 1.42, "above_valence_edge_in_r2scan_ev": 2.93}, {"charges": "−1/−2", "above_valence_edge_in_hse06_ev": 4.0, "below_conduction_edge_in_hse06_ev": 1.17, "above_valence_edge_in_r2scan_ev": 3.21}, {"charges": "−2/−3", "above_valence_edge_in_hse06_ev": 5.47, "below_conduction_edge_in_hse06_ev": -0.3, "above_valence_edge_in_r2scan_ev": 4.22, "notes_on_hse06": ["Here it lies above the conduction edge, so charge −3 is at best metastable."]}, {"charges": "−3/−4", "above_valence_edge_in_hse06_ev": 3.16, "below_conduction_edge_in_hse06_ev": 2.02, "above_valence_edge_in_r2scan_ev": 2.8}, {"charges": "+4/+2", "above_valence_edge_in_hse06_ev": 3.03, "below_conduction_edge_in_hse06_ev": 2.14, "above_valence_edge_in_r2scan_ev": 2.12}, {"charges": "+2/0", "above_valence_edge_in_hse06_ev": 3.33, "below_conduction_edge_in_hse06_ev": 1.85, "above_valence_edge_in_r2scan_ev": 2.54}, {"charges": "−2/−4", "above_valence_edge_in_hse06_ev": 4.31, "below_conduction_edge_in_hse06_ev": 0.86, "above_valence_edge_in_r2scan_ev": 3.51}], "vertical_levels": [{"from_charge": "+3", "to_charge": "+4", "above_valence_edge_in_hse06_ev": 1.46, "below_conduction_edge_in_hse06_ev": 3.71}, {"from_charge": "+2", "to_charge": "+3", "above_valence_edge_in_hse06_ev": -0.23, "below_conduction_edge_in_hse06_ev": 5.41, "notes_on_hse06": ["Here it lies within the valence band."]}, {"from_charge": "+1", "to_charge": "+2", "above_valence_edge_in_hse06_ev": 1.2, "below_conduction_edge_in_hse06_ev": 3.97}, {"from_charge": "+1", "to_charge": "0", "above_valence_edge_in_hse06_ev": 4.29, "below_conduction_edge_in_hse06_ev": 0.89}, {"from_charge": "0", "to_charge": "+1", "above_valence_edge_in_hse06_ev": 1.71, "below_conduction_edge_in_hse06_ev": 3.46}, {"from_charge": "0", "to_charge": "−1", "above_valence_edge_in_hse06_ev": 4.96, "below_conduction_edge_in_hse06_ev": 0.21}, {"from_charge": "−1", "to_charge": "0", "above_valence_edge_in_hse06_ev": 2.5, "below_conduction_edge_in_hse06_ev": 2.67}, {"from_charge": "−1", "to_charge": "−2", "above_valence_edge_in_hse06_ev": 5.16, "below_conduction_edge_in_hse06_ev": 0.01}, {"from_charge": "−2", "to_charge": "−1", "above_valence_edge_in_hse06_ev": 2.42, "below_conduction_edge_in_hse06_ev": 2.76}, {"from_charge": "−3", "to_charge": "−2", "above_valence_edge_in_hse06_ev": 1.7, "below_conduction_edge_in_hse06_ev": 3.48}, {"from_charge": "−3", "to_charge": "−4", "above_valence_edge_in_hse06_ev": 4.49, "below_conduction_edge_in_hse06_ev": 0.68}, {"from_charge": "−4", "to_charge": "−3", "above_valence_edge_in_hse06_ev": 2.17, "below_conduction_edge_in_hse06_ev": 3.0}], "u_by_charge_in_hse06_ev": {"+3": -1.85, "+2": 1.51, "+1": -0.58, "0": 0.72, "−1": 0.25, "−2": 1.47, "−3": -2.32}, "states_in_hse06": [{"charge": "+4", "unpaired_electrons": 0, "lowest_of_the_charges_tried_at_fermi_levels": "below 3.03 eV", "formation_energy_in_r2scan_ev": -5.63, "correction_included_in_hse06_ev": 1.91, "bonds_of_the_added_C": "O at 1.27, O at 1.28, O at 1.29 Å", "unpaired_electrons_tried_in_either_method": [0], "starts": {"HSE06": 2, "r²SCAN": 15}, "largest_force_ev_per_angstrom": 0.022, "relaxed_positions_of_atoms_that_moved_over_0.15_angstrom": {"Al1": [8.4, 1.71, 8.83], "Al3": [9.86, 3.01, 6.69], "Al5": [2.45, 6.98, 1.96], "Al9": [0.52, 0.86, 4.58], "Al10": [3.25, 1.06, 4.1], "Al14": [5.8, 3.14, 3.84], "Al15": [-0.81, 0.93, 2.08], "O21": [9.86, 2.21, 5.14], "O24": [0.43, 10.35, 1.59], "O26": [4.94, 0.56, 8.05], "O27": [4.59, 2.14, 4.69], "O28": [1.98, 1.82, 5.2], "O35": [-0.22, 4.58, 3.54], "O39": [8.42, 4.98, 4.59], "O40": [10.27, 11.12, 3.69], "O44": [1.16, 5.76, 1.59], "O46": [8.46, 1.98, 2.14], "O47": [7.31, 1.39, 7.49], "O54": [1.59, 1.71, -0.04], "O56": [3.68, 9.2, 2.02], "O61": [8.76, 10.86, 9.57], "O63": [1.42, 8.17, 2.81], "O66": [8.31, 4.43, 1.84], "O69": [6.81, 1.11, 0.13], "O72": [3.1, 1.69, 2.32], "O74": [7.25, 2.37, 4.56], "O77": [0.41, 3.52, 0.43], "O79": [10.07, 2.03, 10.96], "O80": [9.96, 1.74, 7.94], "O84": [0.22, 2.13, 2.91], "O85": [1.84, 9.55, -0.13], "Zr98": [9.13, 3.48, 3.47], "Zr99": [10.42, 10.09, 10.52], "Zr100": [5.54, 1.86, 6.54], "Zr102": [1.49, 3.91, 2.53], "Zr105": [10.26, 9.25, 2.83], "Zr108": [3.58, 1.38, 9.25], "C111": [0.32, 2.38, 11.07]}}, {"charge": "+3", "unpaired_electrons": 1, "carriers": "on or beside the defect", "formation_energy_in_r2scan_ev": -2.85, "correction_included_in_hse06_ev": 1.1, "bonds_of_the_added_C": "O at 1.37, O at 1.37, O at 1.38 Å", "atoms_with_most_spin": [{"atom": "C111", "spin": 0.66}], "other_minima": [{"uncorrected_energy_over_this_in_hse06_ev": 0.53, "unpaired_electrons": 1}], "unpaired_electrons_tried_in_either_method": [1], "starts": {"HSE06": 3, "r²SCAN": 23}, "largest_force_ev_per_angstrom": 0.038, "relaxed_positions_of_atoms_that_moved_over_0.15_angstrom": {"Al1": [8.32, 1.65, 9.15], "Al3": [9.8, 2.96, 6.76], "Al5": [2.45, 6.98, 1.97], "Al9": [0.51, 0.86, 4.58], "Al10": [3.25, 1.06, 4.13], "Al14": [5.8, 3.11, 3.87], "Al15": [-0.76, 1.0, 1.92], "O21": [9.85, 2.21, 5.18], "O24": [0.47, 10.33, 1.63], "O27": [4.61, 2.13, 4.75], "O28": [1.97, 1.81, 5.21], "O35": [-0.24, 4.57, 3.53], "O39": [8.41, 4.98, 4.59], "O40": [10.26, 11.13, 3.71], "O44": [1.17, 5.75, 1.6], "O46": [8.49, 2.0, 2.09], "O54": [1.72, 1.66, -0.04], "O56": [3.71, 9.21, 2.04], "O58": [10.81, 8.09, 10.52], "O61": [8.86, 10.66, 9.49], "O63": [1.43, 8.16, 2.82], "O66": [8.28, 4.43, 1.86], "O69": [7.22, 1.15, -0.15], "O70": [8.03, 3.34, 9.74], "O72": [3.11, 1.7, 2.37], "O74": [7.3, 2.37, 4.51], "O75": [0.84, 10.52, 6.18], "O77": [0.43, 3.5, 0.45], "O79": [10.12, 1.92, 10.88], "O80": [9.84, 1.7, 8.0], "O84": [0.22, 2.11, 2.93], "O85": [1.9, 9.51, -0.1], "O89": [5.67, 2.75, 2.13], "Zr98": [9.13, 3.44, 3.5], "Zr99": [10.47, 10.05, 10.54], "Zr102": [1.46, 3.88, 2.49], "Zr105": [10.28, 9.28, 2.85], "Zr108": [3.45, 1.4, 9.31], "C111": [0.36, 2.39, 10.76]}}, {"charge": "+2", "unpaired_electrons": 0, "carriers": "on or beside the defect", "lowest_of_the_charges_tried_at_fermi_levels": "above 3.03 eV and below 3.33 eV", "formation_energy_in_r2scan_ev": -1.4, "correction_included_in_hse06_ev": 0.61, "bonds_of_the_added_C": "O at 1.27, O at 1.29, Al at 2.02 Å", "other_minima": [{"uncorrected_energy_over_this_in_hse06_ev": 0.07, "unpaired_electrons": 0}, {"uncorrected_energy_over_this_in_hse06_ev": 0.18, "unpaired_electrons": 0}], "unpaired_electrons_tried_in_either_method": [0, 2], "starts": {"HSE06": 3, "r²SCAN": 40}, "largest_force_ev_per_angstrom": 0.033, "relaxed_positions_of_atoms_that_moved_over_0.15_angstrom": {"Al1": [8.52, 1.59, 9.07], "Al3": [9.87, 2.98, 6.72], "Al5": [2.46, 7.05, 1.98], "Al15": [-0.51, 1.33, 1.4], "O21": [9.92, 2.27, 5.15], "O24": [0.43, 10.46, 1.67], "O35": [-0.2, 4.61, 3.47], "O40": [10.28, 11.05, 3.93], "O44": [1.21, 5.8, 1.62], "O46": [8.73, 2.06, 1.89], "O54": [1.93, 1.81, -0.23], "O56": [3.67, 9.24, 2.04], "O58": [10.8, 8.11, 10.51], "O66": [8.27, 4.44, 1.9], "O69": [6.88, 1.08, 0.08], "O72": [3.14, 1.73, 2.33], "O74": [7.38, 2.35, 4.43], "O77": [0.7, 3.57, 0.35], "O79": [9.72, 1.41, 10.45], "O80": [9.91, 1.65, 7.85], "O84": [0.26, 2.16, 2.97], "O85": [1.83, 9.57, -0.1], "Zr98": [9.21, 3.4, 3.43], "Zr102": [1.53, 3.94, 2.58], "Zr105": [10.23, 9.4, 2.84], "Zr108": [3.57, 1.42, 9.31], "C111": [0.79, 2.42, 11.32]}}, {"charge": "+1", "unpaired_electrons": 1, "carriers": "on or beside the defect", "formation_energy_in_r2scan_ev": 1.4, "correction_included_in_hse06_ev": 0.2, "bonds_of_the_added_C": "O at 1.18, Al at 2.26, Zr at 2.46 Å", "atoms_with_most_spin": [{"atom": "C111", "spin": 0.46}, {"atom": "O54", "spin": 0.21, "from_the_added_atom_angstrom": 1.2, "bonds": "C at 1.18, Zr at 2.45 Å"}], "other_minima": [{"uncorrected_energy_over_this_in_hse06_ev": 0.44, "unpaired_electrons": 1, "carriers": "some trapped elsewhere in the film"}], "unpaired_electrons_tried_in_either_method": [1], "starts": {"HSE06": 2, "r²SCAN": 37}, "largest_force_ev_per_angstrom": 0.017, "relaxed_positions_of_atoms_that_moved_over_0.15_angstrom": {"Al15": [-0.32, 1.8, 1.07], "O21": [10.07, 2.42, 5.02], "O46": [8.9, 2.2, 1.67], "O54": [1.87, 2.66, -0.89], "O59": [1.96, 1.22, 7.96], "O72": [3.29, 1.54, 2.28], "O77": [-0.06, 3.73, 0.8], "O79": [10.0, 1.55, 10.21], "O80": [9.9, 1.61, 7.64], "Zr98": [9.3, 3.44, 3.31], "Zr108": [3.58, 1.35, 9.3], "C111": [1.48, 1.96, 10.86]}}, {"charge": "0", "unpaired_electrons": 0, "carriers": "on or beside the defect", "lowest_of_the_charges_tried_at_fermi_levels": "above 3.33 eV and below 3.75 eV", "formation_energy_in_r2scan_ev": 3.69, "bonds_of_the_added_C": "O at 1.22, Al at 2.21, Zr at 2.31 Å", "other_minima": [{"uncorrected_energy_over_this_in_hse06_ev": 0.63, "unpaired_electrons": 2}], "unpaired_electrons_tried_in_either_method": [0, 2], "starts": {"HSE06": 2, "r²SCAN": 51}, "largest_force_ev_per_angstrom": 0.01, "relaxed_positions_of_atoms_that_moved_over_0.15_angstrom": {"Al15": [-0.21, 1.83, 1.0], "O46": [8.98, 2.24, 1.61], "O54": [1.94, 2.7, -0.88], "O59": [1.93, 1.22, 7.95], "O65": [4.43, 2.85, 10.52], "O72": [3.34, 1.56, 2.3], "O77": [-0.04, 3.78, 0.78], "O79": [10.03, 1.54, 10.16], "O85": [1.85, 9.51, -0.09], "C111": [1.59, 1.94, 10.88]}}, {"charge": "−1", "unpaired_electrons": 1, "carriers": "on or beside the defect", "lowest_of_the_charges_tried_at_fermi_levels": "above 3.75 eV and below 4.00 eV", "formation_energy_in_r2scan_ev": 6.62, "correction_included_in_hse06_ev": 0.02, "bonds_of_the_added_C": "O at 1.28, Zr at 2.15, Al at 2.26, Zr at 2.33 Å", "atoms_with_most_spin": [{"atom": "C111", "spin": 0.41}, {"atom": "O54", "spin": 0.23, "from_the_added_atom_angstrom": 1.3, "bonds": "C at 1.28, Zr at 2.19 Å"}, {"atom": "Zr96", "spin": 0.13, "from_the_added_atom_angstrom": 2.1, "bonds": "O at 2.13, O at 2.14, C at 2.15, O at 2.18, O at 2.20, O at 2.30, O at 2.30 Å"}], "unpaired_electrons_tried_in_either_method": [1, 3], "starts": {"HSE06": 1, "r²SCAN": 47}, "largest_force_ev_per_angstrom": 0.02, "relaxed_positions_of_atoms_that_moved_over_0.15_angstrom": {"Al15": [-0.19, 1.83, 0.96], "O46": [8.99, 2.25, 1.59], "O54": [1.99, 2.76, -0.9], "O59": [1.94, 1.22, 7.95], "O65": [4.52, 2.9, 10.54], "O77": [-0.05, 3.77, 0.77], "O79": [10.0, 1.53, 10.15], "Zr96": [2.58, 10.93, 1.32], "C111": [1.72, 2.0, 10.96]}}, {"charge": "−2", "unpaired_electrons": 0, "carriers": "on or beside the defect", "lowest_of_the_charges_tried_at_fermi_levels": "above 4.00 eV and below 4.31 eV", "formation_energy_in_r2scan_ev": 9.83, "correction_included_in_hse06_ev": 0.31, "bonds_of_the_added_C": "O at 1.40, Zr at 2.13, Zr at 2.21, Zr at 2.29, Zr at 2.31 Å", "other_minima": [{"uncorrected_energy_over_this_in_hse06_ev": 0.17, "unpaired_electrons": 0}, {"uncorrected_energy_over_this_in_hse06_ev": 0.85, "unpaired_electrons": 2, "carriers": "some trapped elsewhere in the film"}], "unpaired_electrons_tried_in_either_method": [0, 2], "starts": {"HSE06": 4, "r²SCAN": 53}, "largest_force_ev_per_angstrom": 0.02, "relaxed_positions_of_atoms_that_moved_over_0.15_angstrom": {"Al7": [7.2, 5.72, 1.11], "O34": [6.03, 4.74, 0.22], "O36": [3.27, 4.06, 1.35], "O41": [4.43, 5.41, 8.67], "O42": [3.71, 6.99, 0.57], "O53": [2.03, 4.49, 9.41], "O64": [5.63, 7.33, 9.84], "O85": [1.83, 9.25, 0.13], "Zr97": [3.95, 5.05, -0.34], "C111": [1.72, 5.79, 9.81]}}, {"charge": "−3", "unpaired_electrons": 1, "carriers": "on or beside the defect", "formation_energy_in_r2scan_ev": 14.05, "correction_included_in_hse06_ev": 0.73, "bonds_of_the_added_C": "Zr at 2.17, Zr at 2.19, Zr at 2.19, Zr at 2.33 Å", "atoms_with_most_spin": [{"atom": "C111", "spin": 0.58}, {"atom": "O53", "spin": 0.16, "from_the_added_atom_angstrom": 2.3, "bonds": "Zr at 2.00, Zr at 2.06 Å"}, {"atom": "Zr93", "spin": 0.11, "from_the_added_atom_angstrom": 2.2, "bonds": "O at 2.05, O at 2.06, O at 2.14, C at 2.19, O at 2.21, O at 2.24, O at 2.37 Å"}], "other_minima": [{"uncorrected_energy_over_this_in_hse06_ev": -0.48, "unpaired_electrons": 1, "carriers": "some trapped elsewhere in the film"}], "unpaired_electrons_tried_in_either_method": [1], "starts": {"HSE06": 2, "r²SCAN": 46}, "largest_force_ev_per_angstrom": 0.019, "relaxed_positions_of_atoms_that_moved_over_0.15_angstrom": {"Al6": [4.29, 2.53, 1.47], "Al7": [7.19, 5.73, 1.09], "O34": [6.03, 4.76, 0.21], "O36": [3.31, 4.0, 1.45], "O41": [4.46, 5.44, 8.69], "O43": [6.31, 9.82, 10.0], "O53": [2.53, 3.64, 9.53], "O64": [5.65, 7.42, 9.82], "O65": [4.56, 2.7, 10.69], "O69": [6.95, 1.07, 0.42], "Zr95": [7.2, 2.93, 0.63], "Zr97": [3.83, 4.81, -0.41], "Zr108": [3.18, 1.68, 9.56], "C111": [1.65, 5.75, 9.76]}}, {"charge": "−4", "unpaired_electrons": 0, "carriers": "on or beside the defect", "lowest_of_the_charges_tried_at_fermi_levels": "above 4.31 eV", "formation_energy_in_r2scan_ev": 16.85, "correction_included_in_hse06_ev": 1.36, "bonds_of_the_added_C": "Zr at 2.09, Zr at 2.10, Zr at 2.18, Zr at 2.24 Å", "unpaired_electrons_tried_in_either_method": [0], "starts": {"HSE06": 2, "r²SCAN": 43}, "largest_force_ev_per_angstrom": 0.031, "relaxed_positions_of_atoms_that_moved_over_0.15_angstrom": {"Al6": [4.31, 2.46, 1.44], "Al7": [7.18, 5.73, 1.07], "Al15": [-0.23, 1.83, 0.96], "O21": [9.91, 2.37, 5.04], "O24": [0.32, 10.63, 1.64], "O25": [4.05, 10.81, 0.02], "O26": [4.94, 0.58, 8.04], "O34": [6.05, 4.72, 0.2], "O36": [3.35, 3.94, 1.38], "O41": [4.45, 5.4, 8.67], "O42": [3.43, 7.26, 0.38], "O43": [6.3, 9.83, 9.97], "O44": [1.4, 5.88, 1.64], "O46": [8.97, 2.3, 1.62], "O52": [3.94, 2.71, 7.37], "O53": [2.65, 3.31, 9.38], "O54": [1.59, 1.83, 0.81], "O59": [1.94, 1.21, 8.01], "O64": [5.62, 7.42, 9.84], "O65": [4.66, 2.61, 10.68], "O69": [7.0, 1.08, 0.34], "O72": [3.54, 1.31, 2.46], "O74": [7.3, 2.28, 4.6], "O77": [-0.1, 3.75, 0.88], "O79": [10.02, 1.52, 10.18], "O80": [9.9, 1.62, 7.65], "O84": [0.38, 2.24, 3.06], "O85": [1.81, 9.54, -0.01], "O89": [5.8, 2.8, 2.25], "Zr95": [7.17, 2.94, 0.63], "Zr97": [3.67, 4.62, -0.56], "Zr100": [5.64, 1.84, 6.58], "Zr102": [1.5, 3.89, 2.3], "Zr108": [3.57, 1.51, 9.31], "C111": [1.64, 5.79, 9.76]}}]}